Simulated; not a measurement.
{"formula": "LaY2Cu2", "space_group": "P4/mbm", "property": "Bader charges", "method": {"name": "r²SCAN, with Bader's analysis of the density", "program": "our DFT code", "known_error": "In our tests on over 100 crystals, our DFT code's and VASP's mean charges of an element differed by 0.01 e in the median, and by about 0.3 e at most, in perchlorates, where our DFT code's match a calculation with all the electrons."}, "notes": ["A Bader charge is not an oxidation state: in a salt it's usually smaller, and in an alloy it also counts how the atoms share the space.", "Our own script averages the atoms' charges, and gives any maximum of the density on a bond between two like atoms of a non-metal or metalloid to those atoms.", "Electrons between the atoms, as in an electride, count as an atom's unless the density has a maximum there."], "caution": "The crystal's structure or ground state is in some doubt; see the notes after the results.", "structure": {"cell": {"a": 7.888, "c": 3.921}, "sites": [["La", "2a", 0, 0, 0], ["Y", "4h", 0.1614, 0.6614, 0.5], ["Cu", "4g", 0.3831, 0.8831, 0]], "relaxed_in": "r²SCAN", "starting_structure": "a calculated one from the Alexandria database"}, "values": {"mean_charges_e": {"La": 0.46, "Y": 1.35, "Cu": -1.58}, "mean_basin_volumes_Å3": {"La": 30.3, "Y": 19.3, "Cu": 26.6}}, "ground_state": {"method": "r²SCAN", "program": "our DFT code", "energy_above_hull_meV_per_atom": 97, "magnetic_order": "none"}, "notes_on_the_results": {"notes": ["The remaining notes are on the crystal's structure and ground state.", "Started from a learned potential's guess instead, DFT relaxes the crystal into another form, with space group P4/mbm and 24.50 Å³ per atom, which is 30 meV per atom lower, and which the energy above the hull doesn't count."]}, "run_times": {"this_property": ["Our DFT code, r²SCAN single point with Bader charges (10 atoms, 350 k-points): 20 s on 4 vCPUs (AMD EPYC)."]}}